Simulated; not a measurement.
{"formula": "RbSb2Cl7", "space_group": "P-1", "property": "electric field gradients and quadrupole couplings", "method": {"name": "r²SCAN+rVV10", "program": "dft", "known_error": "In our tests on 74 crystals, 83 quadrupole couplings of various elements lay typically 10% from the measured ones, and within 25% four times in five, though small ones can be far off."}, "notes": ["The gradients are for atoms at rest. Vzz is the tensor's principal value of largest size. A coupling is the size of eQVzz/h, for the isotope's tabulated quadrupole moment Q (Stone, IAEA, INDC(NDS)-0833, 2021). A site's number counts its element's sites in the structure's order.", "Spin–orbit coupling is left out, which can move the gradients at and beside Sb. In our tests it moved some heavy elements' by next to nothing, and Bi's in Bi₂Se₃ by over half.", "The remaining notes are on the crystal's structure and ground state.", "The gap of a halide in r²SCAN+rVV10 is typically 25 to 35% too narrow, by our tests."], "caution": "Some of these results are doubtful; see the notes after them.", "values": {"sites": {"Rb": {"Vzz_1e21_V_per_m2": -1.28, "asymmetry": 0.89, "isotope": "87Rb", "quadrupole_coupling_size_MHz": 4.14, "highest_NQR_line_MHz": 2.33}, "Sb1": {"Vzz_1e21_V_per_m2": -17.9, "asymmetry": 0.21, "isotope": "121Sb", "quadrupole_coupling_size_MHz": 235, "highest_NQR_line_MHz": 69.9}, "Sb2": {"Vzz_1e21_V_per_m2": -18.0, "asymmetry": 0.25, "isotope": "121Sb", "quadrupole_coupling_size_MHz": 237, "highest_NQR_line_MHz": 70.2}, "Cl1": {"Vzz_1e21_V_per_m2": 19.2, "asymmetry": 0.1, "Vzz_axis": "towards a neighbouring Sb", "isotope": "35Cl", "quadrupole_coupling_size_MHz": 38.0, "highest_NQR_line_MHz": 19.0}, "Cl2": {"Vzz_1e21_V_per_m2": 14.3, "asymmetry": 0.17, "Vzz_axis": "towards a neighbouring Sb", "isotope": "35Cl", "quadrupole_coupling_size_MHz": 28.2, "highest_NQR_line_MHz": 14.2}, "Cl3": {"Vzz_1e21_V_per_m2": 11.1, "asymmetry": 0.57, "Vzz_axis": "towards a neighbouring Sb", "isotope": "35Cl", "quadrupole_coupling_size_MHz": 21.9, "highest_NQR_line_MHz": 11.5}, "Cl4": {"Vzz_1e21_V_per_m2": 9.68, "asymmetry": 0.77, "Vzz_axis": "at 19° to its shortest bond (to Sb)", "isotope": "35Cl", "quadrupole_coupling_size_MHz": 19.1, "highest_NQR_line_MHz": 10.5}, "Cl5": {"Vzz_1e21_V_per_m2": 18.4, "asymmetry": 0.28, "Vzz_axis": "towards a neighbouring Sb", "isotope": "35Cl", "quadrupole_coupling_size_MHz": 36.3, "highest_NQR_line_MHz": 18.4}, "Cl6": {"Vzz_1e21_V_per_m2": 17.9, "asymmetry": 0.22, "Vzz_axis": "towards a neighbouring Sb", "isotope": "35Cl", "quadrupole_coupling_size_MHz": 35.4, "highest_NQR_line_MHz": 17.8}, "Cl7": {"Vzz_1e21_V_per_m2": 17.0, "asymmetry": 0.06, "Vzz_axis": "towards a neighbouring Sb", "isotope": "35Cl", "quadrupole_coupling_size_MHz": 33.5, "highest_NQR_line_MHz": 16.8}}}, "structure": {"cell": {"a": 6.873, "b": 8.956, "c": 10.58, "alpha": 76.93, "beta": 74.68, "gamma": 72.79}, "sites": [["Rb", "2i", 0.0839, 0.1761, 0.1449], ["Sb", "2i", 0.292, 0.6405, 0.1565], ["Sb", "2i", 0.4697, 0.2554, 0.5031], ["Cl", "2i", 0.083, 0.2563, 0.8075], ["Cl", "2i", 0.255, 0.5007, 0.9866], ["Cl", "2i", 0.2103, 0.3504, 0.3464], ["Cl", "2i", 0.2477, 0.8431, 0.344], ["Cl", "2i", 0.3145, 0.945, 0.6302], ["Cl", "2i", 0.3271, 0.5651, 0.6384], ["Cl", "2i", 0.3405, 0.8667, 0.982]], "relaxed_in": "r²SCAN+rVV10", "starting_structure": "a guess, made by putting other elements into another crystal's structure, and relaxing or resizing it with learned potentials"}, "ground_state": {"method": "r²SCAN+rVV10", "program": "dft", "energy_above_hull_meV_per_atom": 0, "magnetic_order": "none"}, "notes_on_the_results": {"notes": ["By Löwdin's projections, Cl1's p orbital along the axis of Vzz holds 1.57 electrons, and the two across it 1.93 each on average; Cl5's p orbital along the axis of Vzz holds 1.57 electrons, and the two across it 1.92 each on average; Cl6's p orbital along the axis of Vzz holds 1.57 electrons, and the two across it 1.92 each on average. These counts move charge from anions to cations, so they compare only between sites with like neighbours, and to about 0.03 electron. In our tests such counts followed large changes of a gradient, but not always those of about 10%.", "Where the asymmetry is near 1, Vzz's sign and axis say little."]}, "run_times": {"this_property": ["r²SCAN+rVV10 single point with electric field gradients (20 atoms, 72 k-points): 29 s on 16 vCPUs (Intel Xeon).", "r²SCAN+rVV10 single point (20 atoms, 72 k-points): 43 s on 16 vCPUs (Intel Xeon).", "Together these used 19 vCPU-minutes."]}}